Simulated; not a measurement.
{"formula": "CaCr2B6", "space_group": "Immm", "property": "relaxed structure and formation energy", "method": {"name": "r²SCAN", "program": "dft", "known_error": "On magnetic metals in our tests, it missed measured formation enthalpies by 0.08 eV per atom and volumes by 2% on average. Its competing phases and elements may have used any of our builds. Put on one zero, their energies agreed within 0.13 meV per atom in nine of ten, but about one magnetic run in fifty ended in another state."}, "notes": ["A learned potential took the relaxation's first steps, and DFT finished it. No distortion of lower symmetry was looked for, except any that an order of spins or orbitals brings, so the crystal may be unstable against one.", "The hull is built from a list of measured and predicted phases of these elements, in the same method. Most of those were relaxed by a learned potential and then loosely by DFT, which in a few left the potential's cell as it was.", "In our tests the cohesive energies of 22 transition metals missed by 0.4 eV per atom on average, and a compound carries its elements' errors in proportion.", "The states at the Fermi level are averaged over about 0.1 eV.", "A label such as B1 counts that element's sites, in the structure's order.", "Our list of phases has no other structure of this formula, so none was compared.", "r²SCAN puts the magnetic metals Cr, Fe and Co too low in energy beside many of their compounds, so one that has been made can seem unstable, most of all where that element is among its competing phases. In our tests, the formation energies of CoSb, Co₂P, Zr₂Co, HfCo₂, FeGe, FeSi and Cr₃Si lay about 0.1 to 0.2 eV per atom above measured ones, but those of Pt's alloys with Cr or Fe (CrPt₃, FePt, FePt₃ and Fe₃Pt) lay about as far below.", "r²SCAN can give a metal moments that are too large, or that the real one lacks, and can choose the wrong order."], "structure": {"cell": {"a": 3.057, "b": 6.596, "c": 8.272}, "sites": [["Ca", "2a", 0, 0, 0], ["Cr", "4j", 0.5, 0, 0.3438], ["B", "4h", 0, 0.1376, 0.5], ["B", "8l", 0, 0.2353, 0.3026]], "relaxed_in": "r²SCAN", "before_relaxation": {"source": "a calculated one from the Open Quantum Materials Database", "space_group": "Immm", "cell": {"a": 3.035, "b": 6.586, "c": 8.269}, "sites": [["Ca", "2a", 0, 0, 0], ["Cr", "4j", 0.5, 0, 0.3422], ["B", "4h", 0, 0.1364, 0.5], ["B", "8l", 0, 0.2358, 0.3026]]}}, "values": {"formation_energy_eV_per_atom": -0.438, "energy_above_hull_meV_per_atom": 9, "cohesive_energy_eV_per_atom": 5.57, "band_gap_eV": 0.0, "states_at_fermi_level_per_eV_per_atom": 0.34, "unenhanced_sommerfeld_coefficient_mJ_per_K2_per_mol_of_atoms": 0.79, "density_g_per_cm3": 4.16, "volume_Å3_per_atom": 9.27, "magnetic_order": "antiferromagnetic", "kind_of_order_is_decided_in_this_method": true, "net_moment_μB_per_formula_unit": 0.0, "dimensions_of_bonding": 3, "is_polar": false, "nearest_neighbours_Å": {"B–B": 1.76, "Cr–B": 2.13, "Ca–B": 2.84}, "neighbours": {"Ca": "16 B (12 at 2.84 and 4 at 2.95 Å) and 2 Ca at 3.06 Å", "Cr": "10 B (2 at 2.13 and 8 at 2.20 Å) and 3 Cr (1 at 2.58 and 2 at 3.06 Å)", "B1": "3 B (2 at 1.76 and 1 at 1.81 Å), 4 Cr at 2.20 Å and 2 Ca at 2.84 Å", "B2": "3 B (1 at 1.76 and 2 at 1.77 Å), 3 Cr (1 at 2.13 and 2 at 2.20 Å) and 3 Ca (2 at 2.84 and 1 at 2.95 Å)"}, "shortest_distances_of_other_pairs_Å": {"Ca–Cr": 3.23}, "lowest_mixture_of_other_formulas": [{"formula": "CaB4", "space_group": "P4/mbm", "share_of_atoms": 0.556, "formation_energy_eV_per_atom": -0.466, "structure_is_from": "the Materials Project"}, {"formula": "CrB", "space_group": "I4_1/amd", "share_of_atoms": 0.444, "formation_energy_eV_per_atom": -0.424, "structure_is_from": "the Materials Project"}], "energy_above_that_mixture_meV_per_atom": 9}, "notes_on_the_results": {"notes": ["The formation energy is relative to fcc Ca, antiferromagnetic bcc Cr and α-rhombohedral B.", "The relaxed crystal is itself among the listed phases, one from OQMD."]}, "run_times": {"relaxation_and_ground_state": ["The learned potential PET-OMat, first guess at the structure, which DFT may not use (9 atoms): 9 s on 4 vCPUs (AMD EPYC).", "r²SCAN single point, 10 runs (9 atoms): from 8 s (432 k-points, light settings) to 23 s (432 k-points, spin-polarised, light settings) on 4 vCPUs (AMD EPYC), summing to 2.3 min.", "r²SCAN single point, 13 runs (spin-polarised): from 9 s (18 atoms, 200 k-points, light settings) to 22 s (18 atoms, 504 k-points) on 16 vCPUs (AMD EPYC), summing to 2.8 min.", "r²SCAN relaxation, 7 runs: from 8 s (9 atoms, 432 k-points, 6 steps) to 20 s (18 atoms, 192 k-points, spin-polarised, 9 steps) on 16 vCPUs (AMD EPYC), summing to 1.7 min.", "r²SCAN single point with band energies (18 atoms, 504 k-points, bands at 349 k-points, spin-polarised): 46 s on 16 vCPUs (AMD EPYC).", "Together these used 93 vCPU-minutes."]}}